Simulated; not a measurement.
{"formula": "KYP2O7", "space_group": "Cmcm", "property": "Seebeck coefficient against doping and temperature", "of": {"carriers": "electrons"}, "method": {"name": "Boltzmann equation at a constant relaxation time, on r²SCAN's bands with spin–orbit coupling", "program": "The DFT code and BoltzTraP2 26.3.1", "known_error": "In our only tests with gaps over 1 eV in r²SCAN, on three oxides and TiCoSb, whose gaps reach 2.2 eV, it fell short of all 14 measured coefficients, typically by a third. Our checks add no k-points between the lines that a note describes, so a value can occasionally be off by several times what they show, above all where many bands cross near an edge, as in a supercell."}, "notes": ["Each mass is that of one parabolic band with as many electrons and the same conductivity or Seebeck coefficient.", "The values without an axis are for grains of all orientations side by side.", "While one sign of carrier conducts, the coefficient depends on how the relaxation time changes with energy, and not on its length. The second set of values has scattering in proportion to the density of states, which in doped crystals missed measurements by more, nearly always falling short, and sometimes had the wrong sign.", "The highest power factor is sought among the dopings of 10¹⁷ to 10²¹ per cm³ that give the coefficient the carriers' own sign, and leave the Fermi level within 0.5 eV of the gap.", "Doping only moves the Fermi level in the static crystal's bands, which is crude at 10²¹ per cm³. Phonon drag and polarons are left out, and whether the crystal can be so doped or so heated isn't calculated.", "The remaining notes are on the crystal's structure and ground state.", "The gap in r²SCAN is typically 20 to 30% too narrow, by our tests."], "values": {"net_doping_per_cm3": [1e+18, 1e+19, 1e+20, 1e+21], "seebeck_coefficient_microvolt_per_K": {"300 K": [-408, -217, -69, null], "600 K": [-498, -302, -127, null], "900 K": [-552, -355, -171, null]}, "seebeck_coefficient_with_scattering_by_density_of_states_microvolt_per_K": {"300 K": [-364, -177, -45, null], "600 K": [-452, -257, -90, null], "900 K": [-503, -306, -127, null]}, "seebeck_coefficient_by_axis_microvolt_per_K": {"a": {"300 K": [-409, -218, -70, null], "600 K": [-499, -303, -128, null], "900 K": [-553, -356, -172, null]}, "b": {"300 K": [-408, -217, -69, null], "600 K": [-497, -302, -126, null], "900 K": [-551, -354, -169, null]}, "c": {"300 K": [-407, -217, -69, null], "600 K": [-499, -303, null, null], "900 K": [-553, -356, -172, null]}}, "conductivity_over_relaxation_time_1e18_per_ohm_m_s": {"300 K": [0.054, 0.54, 5.2, null], "600 K": [0.053, 0.52, 5.1, null], "900 K": [0.051, 0.51, 5.0, null]}, "conductivity_over_relaxation_time_by_axis_1e18_per_ohm_m_s": {"a": {"300 K": [0.053, 0.53, 5.1, null], "600 K": [0.052, 0.52, 5.0, null], "900 K": [0.051, 0.5, 4.9, null]}, "b": {"300 K": [0.053, 0.53, 5.1, null], "600 K": [0.052, 0.52, 5.0, null], "900 K": [0.05, 0.5, 4.9, null]}, "c": {"300 K": [0.055, 0.55, 5.4, null], "600 K": [0.054, 0.54, 5.3, null], "900 K": [0.053, 0.53, 5.2, null]}}, "fermi_level_above_the_conduction_band_bottom_eV": {"300 K": [-0.06, 0.01, 0.15, null], "600 K": [-0.17, -0.04, 0.13, null], "900 K": [-0.3, -0.12, 0.1, null]}, "conductivity_mass_in_electron_masses": {"300 K": [0.52, 0.53, 0.54, null], "600 K": [0.54, 0.54, 0.55, null], "900 K": [0.55, 0.55, 0.56, null]}, "seebeck_mass_in_electron_masses": {"300 K": [0.52, 0.52, 0.51, null], "600 K": [0.52, 0.52, 0.53, null], "900 K": [0.53, 0.53, 0.53, null]}, "highest_power_factor_over_relaxation_time_1e10_W_per_m_K2_s": {"300 K": 3.0, "600 K": null, "900 K": 15}, "doping_at_that_power_factor_per_cm3": {"300 K": 3e+19, "600 K": null, "900 K": 2e+20}, "seebeck_coefficient_at_that_power_factor_microvolt_per_K": {"300 K": -129, "600 K": null, "900 K": -130}, "gap_of_these_bands_eV": 6.03}, "structure": {"cell": {"a": 5.744, "b": 9.21, "c": 12.212}, "sites": [["K", "4c", 0, 0.3027, 0.25], ["Y", "4a", 0, 0, 0], ["P", "8f", 0, 0.3574, 0.6293], ["O", "4c", 0, 0.719, 0.25], ["O", "8f", 0, 0.2301, 0.552], ["O", "16h", 0.2197, 0.4486, 0.6242]], "relaxed_in": "r²SCAN", "starting_structure": "a calculated one from the Materials Project"}, "ground_state": {"method": "r²SCAN", "program": "dft", "energy_above_hull_meV_per_atom": 14, "magnetic_order": "none"}, "notes_on_the_results": {"notes": ["The bands have a gap of 6.03 eV, against a gap of 6.03 eV without spin–orbit coupling.", "The sums count the calculated bands' states within 1.2 eV of the band edges, with BoltzTraP2's limit on the Fermi function's argument (fd._FD_XMAX) set to 60. For the second set, our script finds the mean squared velocity at each energy in bins of 0.005 meV, on up to eight randomly shifted k-meshes.", "BoltzTraP2 interpolated the bands from 189 k-points that symmetry leaves distinct, and misses further points near the edges by about 1 meV. The crystal's lattice planes lie up to 12.2 Å apart, so each k-point near a band edge was put on a line of 12 across the zone, at right angles to those planes. As a check, the sums were repeated with lines of half as many, and with a Fourier series that is smoother from one line to the next, each time with other random shifts. That changes the given tables of Seebeck coefficients and conductivities by 5% or less, with a coefficient's size taken as at least 86 μV/K and at most 500. Any that it changes by over 5%, or doesn't give, is null, as is an axis's coefficient wherever its conductivity is. So is any mass or power factor that rests on one, or itself changes by over 10%, or whose best doping isn't settled.", "A Seebeck coefficient is also null where the Fermi level would lie over 0.5 eV beyond the gap, which wasn't calculated."]}, "run_times": {"this_property": ["r²SCAN+SOC single point with band energies, 3 runs (22 atoms, 32 k-points): from 13 s (bands at 32 k-points) to 50 s (bands at 50 k-points) on 16 vCPUs, summing to 84 s.", "r²SCAN+SOC single point with band energies (22 atoms, 32 k-points, bands at 127 k-points): 3.8 min on 16 vCPUs (Intel Xeon).", "BoltzTraP2, band interpolation and Boltzmann transport, 3 runs (22 atoms, 17 bands): from 25 s to 33 s (both of those: 189 irreducible k-points) on 4 vCPUs (AMD EPYC), summing to 90 s.", "Together these used 89 vCPU-minutes."]}}